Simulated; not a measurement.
{"formula": "CaNiZnSi2", "space_group": "I-4m2", "property": "surface energy and work function", "of": {"face": "(0 0 1)", "terminations": ["Ca, with Si at 1.19 Å beneath it as cut", "Si, with NiZn at 1.32 Å beneath it as cut"]}, "method": {"name": "r²SCAN on a slab", "program": "dft", "known_error": "In our r²SCAN tests, work functions were 0.2 eV too low on average and up to 0.7 (37 faces of 16 crystals), and five elements' mean surface energies within 21% of measurement; compounds' are untested."}, "notes": ["The slab has no spin, so any moment that Ni would take up at the face is left out.", "The surface stress is rough: in our test on one face of a metal, it went from 0.8 to 1.9 N/m with the mesh and the thickness.", "The cut breaks 24.9 Ca–Si (3.07 Å), 12.5 Ca–Ni (3.21 Å), 12.5 Ca–Zn (3.21 Å) and 6.2 Si–Si (2.38 Å) bonds per nm², for the two new faces together.", "The slab's two sides differ, so its energy and stress are their means, and any pair of numbers is in the order of the terminations.", "The slab is bare and stoichiometric. A learned potential (PET-OMat) chose its cut and starting positions, from which r²SCAN relaxed it, with its middle held. A reconstruction may have been missed, and no other thickness was tried."], "structure": {"cell": {"a": 4.008, "c": 10.046}, "sites": [["Ca", "2a", 0, 0, 0], ["Ni", "2c", 0, 0.5, 0.25], ["Zn", "2d", 0, 0.5, 0.75], ["Si", "4e", 0, 0, 0.3814]], "relaxed_in": "r²SCAN", "starting_structure": "a calculated one from the Open Quantum Materials Database", "slab": {"atoms": 15, "thickness_A": 15.1, "surface_cell": {"a": 4.01, "b": 4.01, "gamma": 90.0}}}, "values": {"mean_surface_energy_J_per_m2": 1.54, "work_function_eV": [2.56, 4.74], "mean_tensile_surface_stress_averaged_over_directions_N_per_m": 0.2, "outer_atoms_move_out_from_slab_middle_A": [{"Ca": -0.17}, {"Si": -0.17}]}, "ground_state": {"method": "r²SCAN", "program": "dft", "energy_above_hull_meV_per_atom": 31, "magnetic_order": "none"}, "notes_on_the_results": {"notes": ["Another cut of this face gives 1.46 J/m², as the mean of its two sides.", "Another cut of this face gives 1.55 J/m², as the mean of its two sides.", "Another cut of this face gives 1.55 J/m²."]}, "run_times": {"this_property": ["The learned potential PET-OMat, first guess at the structure, which DFT may not use (5 atoms): 10 s on 4 vCPUs (AMD EPYC).", "The learned potential PET-OMat, screening and relaxations of candidate slabs, 3 runs (at most 112 atoms): from 36 s (1 face) to 3.4 min (13 faces) on 16 vCPUs (AMD EPYC), summing to 4.6 min.", "r²SCAN relaxation in a fixed cell, 7 runs (cell with vacuum): from 28 s (15 atoms, 81 k-points, 4 steps) to 2.0 min (40 atoms, 35 k-points, 5 steps) on 16 vCPUs (Intel Xeon), summing to 7.7 min.", "r²SCAN single point, 10 runs: from 36 s (15 atoms, 196 k-points, cell with vacuum) to 2.9 min (40 atoms, 70 k-points, cell with vacuum) on 16 vCPUs (Intel Xeon), summing to 12 min.", "r²SCAN single point, 3 runs (5 atoms): from 72 s (3,528 k-points) to 2.4 min (2,700 k-points) on 4 vCPUs (Intel Xeon), summing to 4.8 min.", "Together these used 6.8 vCPU-hours.", "These runs were for 7 cuts of its faces together."]}}